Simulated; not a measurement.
{"formula": "Ba2Rh4Sn3Bi", "space_group": "P-4m2", "property": "Mössbauer parameters", "of": {"nucleus": "119Sn"}, "method": {"name": "r²SCAN", "program": "dft", "known_error": "In our tests its isomer shifts missed 27 measured ones by 0.12 mm/s on average, and its splittings were typically a quarter off, and too large for tin(II)."}, "notes": ["The parameters are for atoms at rest. Velocities are for the γ ray of 23.87 keV. The splitting has the sign of eQVzz, for the excited level's tabulated quadrupole moment Q of −132 mb (Stone, IAEA, INDC(NDS)-0833, 2021). A site's number counts its element's sites in the structure's order.", "The hyperfine field rests on the calculated magnetic order, leaves out its orbital and dipolar parts, and isn't given as a value. At Sb in Pd₂MnSb it was 15% too large (Phys. Rev. C 13, OSTI 7362589).", "The isomer shift is against CaSnO₃ or SnO₂, from the density at the nucleus by a straight line that is fitted to the measured shifts of 27 sites. How well it ranks similar crystals hasn't been tested.", "Spin–orbit coupling is left out, which can move the gradients at and beside Sn and Bi. In our tests it moved some heavy elements' by next to nothing, and Bi's in Bi₂Se₃ by over half.", "The gradients are those of the magnetic state, whose order, uneven filling of the orbitals or slight distortion can give a site a gradient or an asymmetry that the structure's symmetry forbids."], "caution": "The crystal's structure or ground state is in some doubt; see the notes after the results.", "structure": {"cell": {"a": 4.721, "c": 10.674}, "sites": [["Ba", "2g", 0, 0.5, 0.2427], ["Rh", "1a", 0, 0, 0], ["Rh", "1b", 0.5, 0.5, 0], ["Rh", "2g", 0, 0.5, 0.6295], ["Sn", "1c", 0.5, 0.5, 0.5], ["Sn", "2g", 0, 0.5, 0.882], ["Bi", "1d", 0, 0, 0.5]], "relaxed_in": "r²SCAN", "starting_structure": "a calculated one from the Alexandria database"}, "values": {"sites": {"Sn1": {"isomer_shift_mm_per_s": 1.96, "quadrupole_splitting_mm_per_s": 0.9, "Vzz_1e21_V_per_m2": -10.9, "asymmetry": 0, "Vzz_axis": "along c", "contact_hyperfine_field_T": null}, "Sn2": {"isomer_shift_mm_per_s": 1.79, "quadrupole_splitting_mm_per_s": 0.7, "Vzz_1e21_V_per_m2": -8.44, "asymmetry": 0.06, "Vzz_axis": "along c (towards a neighbouring Rh)", "contact_hyperfine_field_T": null}}, "mean_isomer_shift_mm_per_s": 1.85}, "ground_state": {"method": "r²SCAN", "program": "dft", "energy_above_hull_meV_per_atom": 76, "magnetic_order": "ferromagnetic", "kind_of_order_is_decided_in_this_method": false}, "notes_on_the_results": {"notes": ["At Sn1 the calculation gives a contact hyperfine field of −0.1 T, counted as positive along the crystal's net spin moment.", "At Sn2 the calculation gives a contact hyperfine field of +2.5 T, counted as positive along the crystal's net spin moment.", "By Löwdin's projections, Sn1's valence shell holds 1.41 s and 2.56 p electrons, of which the p orbital along the axis of Vzz holds 0.95 electrons, and the two across it 0.80 each on average; Sn2's valence shell holds 1.35 s and 2.65 p electrons, of which the p orbital along the axis of Vzz holds 0.96 electrons, and the two across it 0.85 each on average. These counts move charge from anions to cations, so they compare only between sites with like neighbours, and to about 0.03 electron. In our tests an imbalance of under 0.2 electron followed the gradient poorly. In a few test crystals an s electron was worth about +3.6 mm/s of shift, and a p electron −0.4.", "The remaining notes are on the crystal's structure and ground state.", "The magnetic order is undecided, since the lowest states are too close to rank with confidence. DFT often gives a metal weak moments that the real one lacks, so this one's may not be real."]}, "run_times": {"this_property": ["r²SCAN single point with electric field gradients, 2 runs (10 atoms, spin-polarised): 80 s (768 k-points) and 97 s (1,620 k-points) on 16 vCPUs (AMD EPYC).", "r²SCAN single point (10 atoms, 512 k-points, spin-polarised): 46 s on 16 vCPUs (AMD EPYC).", "Together these used 59 vCPU-minutes."]}}